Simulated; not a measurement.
{"formula": "LiMgGaF6", "space_group": "P4_2nm", "property": "spin–orbit splittings at the band edges", "method": {"name": "r²SCAN with spin–orbit coupling", "program": "dft", "known_error": "In our tests on 11 semiconductors with no atom heavier than tellurium, r²SCAN's split-off energies were typically 5% under the measured ones (in Carrier and Wei, arXiv:cond-mat/0403409), while its gaps are usually too narrow, and its spin splittings have had only one test against measurement (Sakano et al., arXiv:1205.3005)."}, "notes": ["The bands, and so the gap, were made self-consistent with spin–orbit coupling, with no atom moved.", "The remaining notes are on the crystal's structure and ground state.", "The gap of a halide in r²SCAN is typically 25 to 35% too narrow, by our tests."], "structure": {"cell": {"a": 4.594, "c": 8.95}, "sites": [["Li", "2a", 0, 0, 0], ["Mg", "2a", 0, 0, 0.3302], ["Ga", "2a", 0, 0, 0.6666], ["F", "4c", 0.1915, 0.1915, 0.5059], ["F", "4c", 0.1959, 0.1959, 0.8231], ["F", "4c", 0.208, 0.208, 0.1688]], "relaxed_in": "r²SCAN", "starting_structure": "a calculated one from the Alexandria database"}, "values": {"r²SCAN_gap_without_the_coupling_eV": 7.25, "r²SCAN_gap_with_the_coupling_eV": 7.25, "valence_top_at": "Γ", "conduction_bottom_at": "Γ", "valence_spin_splitting_meV": 0, "valence_spin_splitting_coefficient_α_eV_Å": "under 0.05", "conduction_spin_splitting_meV": 0, "conduction_spin_splitting_coefficient_α_eV_Å": "under 0.05"}, "ground_state": {"method": "r²SCAN", "program": "dft", "energy_above_hull_meV_per_atom": 0, "magnetic_order": "none"}, "notes_on_the_results": {"notes": ["Without the coupling, neither edge is a threefold level that lies clear of the other bands, so no split-off energy is given.", "Spins at the valence edge: the band's two branches lie within 1 meV of each other. Near Γ they have no splitting that is linear in k, or one with a coefficient under 0.05 eV Å.", "Spins at the conduction edge: the band's two branches lie within 1 meV of each other. Near Γ they have no splitting that is linear in k, or one with a coefficient under 0.05 eV Å."]}, "run_times": {"this_property": ["r²SCAN+SOC single point with band energies (18 atoms, 75 k-points, with a search for the band edges over many further k-points): 25 s on 16 vCPUs (AMD EPYC)."]}}